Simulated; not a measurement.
{"formula": "PrH2", "space_group": "Fm-3m", "property": "relaxed structure and ground state", "method": {"name": "r²SCAN+D3", "program": "our DFT code", "in_general": "The crystal is relaxed with density functional theory in our DFT code, a plane-wave PAW code, using r²SCAN+D3, with spin. That is r²SCAN, a meta-GGA functional, with the D3(BJ) correction for dispersion forces. DFT starts from a learned potential's guess (PET-MAD or PET-OMat) where that lies near the starting structure, and from the starting structure too where the guess goes far. A few collinear magnetic orders are tried wherever a moment survives, and the relaxation keeps the starting symmetry unless such an order lowers it. All this is at 0 K, for perfectly ordered crystals, without zero-point energy, spin–orbit coupling or a Hubbard U. D3 adds an attraction between pairs of atoms, whose strength goes by their elements and their numbers of neighbours. It is used with Becke–Johnson damping and without its three-body term. D4 has one, but its pair terms differ too, since they depend on charges and have other fitted numbers. In the binding between layers, chains or molecules, that difference outweighed the triples in about half of 38 crystals that we compared. For some elements the pairs' strength can change abruptly with the number of neighbours, which put steps of up to 75 meV per atom in the energies of their measured crystals as we scaled the cells. Such steps turned up with Cr, Mn, Fe, Co, Ni, Ge, Mo, Tc, Ru, Pd, In, Sn, W, Re, Tl and Pb, though seldom with some of them.", "caveats": ["Holding 4f in the core leaves false steps in formation energy. Beyond La's own error against measurement, our sesquioxides in plain r²SCAN are bound too weakly by 0.4 eV for each Pr, 0.25 for Nd and 0.1 for Sm, and too strongly by up to 0.1 for Tb to Er and 0.2 for Tm.", "The steps are smaller in alloys. The energy above competing phases mostly cancels these steps. A frozen 4f shell overstates the lanthanides' contraction. In our r²SCAN tests against measured cells, insulators' volumes were typically 2% too large with Pr or Nd and 1 to 2% too small with Dy to Tm, against 0.5% too large with Y, La or Lu.", "Our PAW files hold the 4f electrons of Pr in the core, as those of a trivalent ion, so its 4f moments and levels are left out unless a method treats that shell by name."]}, "notes": ["Pr is calculated as trivalent, with its 4f electrons held in the core, so their moment and levels are left out. Its PAW file is pslibrary's, regenerated by Quantum ESPRESSO 7.5's atomic code with an added f projector that was set by agreement with VASP.", "Holding 4f in the core leaves false steps in formation energy. Beyond La's own error against measurement, our sesquioxides in plain r²SCAN are bound too weakly by 0.4 eV for each Pr, 0.25 for Nd and 0.1 for Sm, and too strongly by up to 0.1 for Tb to Er and 0.2 for Tm. Gd's and Lu's, with 4f in the valence, are 0.15 and 0.2 too weak on that scale. The steps are smaller in alloys. The energy above competing phases mostly cancels these steps. A frozen 4f shell overstates the lanthanides' contraction. In our r²SCAN tests against measured cells, insulators' volumes were typically 2% too large with Pr or Nd and 1 to 2% too small with Dy to Tm, against 0.5% too large with Y, La or Lu."], "values": {"volume_Å3_per_atom": 14.12, "density_g_per_cm3": 5.6, "formation_energy_eV_per_atom": -0.744, "band_gap_eV": 0.0, "magnetic_order_without_4f_moments": "none"}, "structure": {"cell": {"a": 5.534}, "sites": [["Pr", "4a", 0, 0, 0], ["H", "8c", 0.25, 0.25, 0.25]], "relaxed_in": "r²SCAN+D3", "starting_structure": "a measured one, of the deuterated compound, from the Crystallography Open Database", "before_relaxation": {"space_group": "Fm-3m", "cell": {"a": 5.491}, "sites": [["Pr", "4a", 0, 0, 0], ["H", "8c", 0.25, 0.25, 0.25]]}}, "measured": ["Measured at an unlisted temperature: a = 5.491 Å (Arons and Cable, Solid State Communications 55, 835, 1985; COD 1537670). That crystal had deuterium in place of hydrogen. The relaxed volume is 2.4% larger."], "notes_on_the_results": {"notes": ["Relaxed PrH₂: space group Fm-3m, 3 atoms in the primitive cell, 14.12 Å³ per atom, 5.60 g/cm³", "Neighbours: Pr has 8 H at 2.40 Å and 12 Pr at 3.91 Å [PrH₈ cube]. H has 4 Pr at 2.40 Å.", "Formation energy: −0.744 eV per atom, from double hcp Pr (space group P6_3/mmc) and H₂ molecules.", "Magnetism: no moments. No lower state came from starting with parallel spins. Pr's 4f moment is left out, since its 4f electrons are held in the core.", "Band gap (r²SCAN+D3): none, so it is a metal. The density of states at the Fermi level, averaged over about 0.1 eV, is 0.26 per eV per atom."]}, "run_times": {"this_calculation": ["Our DFT code, r²SCAN+D3 single point, 4 runs (3 atoms): from 4 s to 6 s (both of those: 9×9×9 k-mesh, spin-polarised, light settings) on 4 vCPUs, summing to 20 s.", "Our DFT code, r²SCAN+D3 relaxation, 2 runs (3 atoms): 7 s (1,024 k-points, 5 steps) and 12 s (17×17×17 k-mesh, 4 steps) on 4 vCPUs.", "Our DFT code, r²SCAN+D3 single point with band energies (3 atoms, 1,024 k-points, bands at 177 k-points): 6 s on 4 vCPUs (AMD EPYC).", "s-dftd3, D3 dispersion energies at several volumes (3 atoms): 1 s on 4 vCPUs (Intel Xeon).", "Together these used 3.1 vCPU-minutes."]}}